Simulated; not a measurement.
{"formula": "C4H10N4O2", "space_group": "P-1", "property": "Bader charges", "method": {"name": "r²SCAN+rVV10, with Bader's analysis of the density", "program": "our DFT code", "known_error": "In our tests on over 100 crystals, our DFT code's and VASP's mean charges of an element differed by 0.01 e in the median, and by about 0.3 e at most, in perchlorates, where our DFT code's match a calculation with all the electrons."}, "notes": ["Sites are numbered by element in the order of the structure's list, and are given only where an element's atoms differ by 0.05 e or more.", "A Bader charge is not an oxidation state: in a salt it's usually smaller, and in an alloy it also counts how the atoms share the space.", "Our own script averages the atoms' charges, and gives any maximum of the density on a bond between two like atoms of a non-metal or metalloid to those atoms.", "The remaining notes are on the crystal's structure and ground state.", "In a crystal of molecules, the gap in r²SCAN+rVV10 was typically 35 to 45% narrower than by G₀W₀ in our tests."], "structure": {"cell": {"a": 5.022, "b": 7.807, "c": 8.816, "alpha": 82.93, "beta": 78.18, "gamma": 72.65}, "sites": [["C", "2i", 0.0936, 0.1179, 0.1224], ["C", "2i", 0.1751, 0.2111, 0.9623], ["C", "2i", 0.3155, 0.3315, 0.1494], ["C", "2i", 0.3408, 0.2614, 0.576], ["H", "2i", 0.0126, 0.6968, 0.0778], ["H", "2i", 0.032, 0.4821, 0.6469], ["H", "2i", 0.1291, 0.8801, 0.8538], ["H", "2i", 0.1432, 0.1986, 0.3424], ["H", "2i", 0.2237, 0.9782, 0.1333], ["H", "2i", 0.2343, 0.7615, 0.4261], ["H", "2i", 0.2838, 0.1155, 0.8738], ["H", "2i", 0.3101, 0.9442, 0.4846], ["H", "2i", 0.3694, 0.4941, 0.6543], ["H", "2i", 0.4277, 0.4031, 0.9172], ["O", "2i", 0.1707, 0.1817, 0.5514], ["O", "2i", 0.4065, 0.4325, 0.2117], ["N", "2i", 0.1487, 0.229, 0.2263], ["N", "2i", 0.2445, 0.4319, 0.6189], ["N", "2i", 0.362, 0.3087, -0.0054], ["N", "2i", 0.3811, 0.8213, 0.4393]], "relaxed_in": "r²SCAN+rVV10", "starting_structure": "a measured one from the Crystallography Open Database"}, "values": {"mean_charges_e": {"C": 1.19, "H": 0.31, "O": -1.3, "N": -1.31}, "charges_of_unlike_sites_e": {"C1": 0.38, "C2": 0.36, "C3": 1.96, "C4": 2.04, "H1": 0.04, "H2": 0.46, "H3": 0.04, "H4": 0.5, "H5": 0.04, "H6": 0.49, "H7": 0.04, "H8": 0.49, "H9": 0.49, "H10": 0.5, "N1": -1.29, "N2": -1.31, "N3": -1.28, "N4": -1.35}, "mean_basin_volumes_Å3": {"C": 5.9, "H": 4.2, "O": 17.1, "N": 15.2}}, "ground_state": {"method": "r²SCAN+rVV10", "program": "our DFT code", "energy_above_hull_meV_per_atom": 67, "magnetic_order": "none"}, "notes_on_the_results": {"notes": ["The remaining notes are on the crystal's structure and ground state.", "Its volume ends 8% smaller than in the measured structure from which it began. The calculation leaves out thermal and zero-point expansion."]}, "run_times": {"this_property": ["Our DFT code, r²SCAN+rVV10 single point with Bader charges (40 atoms, 140 k-points): 14 s on 16 vCPUs (AMD EPYC)."]}}